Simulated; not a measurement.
{"formula": "Hf6CrTe2", "space_group": "P-62m", "property": "relaxed structure and formation energy", "method": {"name": "r²SCAN", "program": "dft", "known_error": "On magnetic metals in our tests, it missed measured formation enthalpies by 0.08 eV per atom and volumes by 2% on average. Its competing phases and elements may have used any of our builds. Put on one zero, their energies agreed within 0.13 meV per atom in nine of ten, but about one magnetic run in fifty ended in another state."}, "notes": ["A learned potential took the relaxation's first steps, and DFT finished it. No distortion of lower symmetry was looked for, except any that an order of spins or orbitals brings, so the crystal may be unstable against one.", "The values with spin–orbit coupling rest on a further run, with no atom moved and the spins started along c. All the others leave it out.", "The hull is built from a list of measured and predicted phases of these elements, in the same method. Most of those were relaxed by a learned potential and then loosely by DFT, which in a few left the potential's cell as it was.", "In our tests the cohesive energies of 22 transition metals missed by 0.4 eV per atom on average, and a compound carries its elements' errors in proportion.", "The states at the Fermi level are averaged over about 0.1 eV.", "A label such as Hf1 counts that element's sites, in the structure's order.", "The formation energy is relative to hcp Hf, antiferromagnetic bcc Cr and trigonal Te.", "Our list of phases has no other structure of this formula, so none was compared.", "r²SCAN can give a metal moments that are too large, or that the real one lacks, and can choose the wrong order.", "r²SCAN puts the magnetic metals Cr, Fe and Co too low in energy beside many of their compounds, so this crystal's energy above the hull may be too high."], "values": {"formation_energy_eV_per_atom": -0.323, "energy_above_hull_meV_per_atom": 65, "cohesive_energy_eV_per_atom": 5.46, "band_gap_eV": 0.0, "states_at_fermi_level_per_eV_per_atom": 0.57, "unenhanced_sommerfeld_coefficient_mJ_per_K2_per_mol_of_atoms": 1.34, "density_g_per_cm3": 12.2, "volume_Å3_per_atom": 20.84, "magnetic_order": "antiferromagnetic", "kind_of_order_is_decided_in_this_method": true, "net_moment_μB_per_formula_unit": 0.0, "formation_energy_with_spin_orbit_eV_per_atom": -0.321, "band_gap_with_spin_orbit_eV": 0.0, "states_at_fermi_level_with_spin_orbit_per_eV_per_atom": 0.58, "dimensions_of_bonding": 3, "is_polar": false, "nearest_neighbours_Å": {"Hf–Cr": 2.61, "Hf–Te": 2.98}, "neighbours": {"Hf1": "4 Te at 2.98 Å, 1 Cr at 3.08 Å and 8 Hf (4 at 3.25, 2 at 3.30 and 2 at 3.64 Å)", "Hf2": "2 Cr at 2.61 Å (88° apart), 2 Te at 2.98 Å and 10 Hf (6 at 3.25, 2 at 3.30 and 2 at 3.64 Å)", "Cr": "9 Hf (6 at 2.61 and 3 at 3.08 Å)", "Te": "9 Hf at 2.98 Å"}, "shortest_distances_of_other_pairs_Å": {"Cr–Cr": 3.64}, "lowest_mixture_of_other_formulas": [{"formula": "Hf3Te2", "space_group": "I4/mmm", "share_of_atoms": 0.556, "formation_energy_eV_per_atom": -0.698, "structure_is_from": "the Materials Project"}, {"formula": "Hf", "share_of_atoms": 0.333}, {"formula": "Cr", "share_of_atoms": 0.111}], "energy_above_that_mixture_meV_per_atom": 65}, "structure": {"cell": {"a": 7.712, "c": 3.642}, "sites": [["Hf", "3f", 0.3993, 0, 0], ["Hf", "3g", 0.7567, 0, 0.5], ["Cr", "1a", 0, 0, 0], ["Te", "2d", "1/3", "2/3", 0.5]], "relaxed_in": "r²SCAN", "before_relaxation": {"source": "a calculated one from the Alexandria database", "space_group": "P-62m", "cell": {"a": 7.8, "c": 3.566}, "sites": [["Hf", "3f", 0.3917, 0, 0], ["Hf", "3g", 0.7557, 0, 0.5], ["Cr", "1a", 0, 0, 0], ["Te", "2d", "1/3", "2/3", 0.5]]}}, "notes_on_the_results": {"notes": ["Through its 4 Te, Hf1 shares edges with 8 Hf, and corners with 16 Hf (Hf–Te–Hf 66 to 142°). Through its 2 Te, Hf2 shares edges with 2 Hf, and corners with 12 Hf (Hf–Te–Hf 66 to 142°). That count leaves out Cr."]}, "run_times": {"relaxation_and_ground_state": ["The learned potential PET-OMat, first guess at the structure, which DFT may not use (9 atoms): 7 s on 4 vCPUs (AMD EPYC).", "r²SCAN single point, 9 runs: from 23 s (9 atoms, 250 k-points, light settings) to 2.2 min (9 atoms, 672 k-points, spin-polarised) on 4 vCPUs (Intel Xeon), summing to 11 min.", "r²SCAN single point, 6 runs (spin-polarised): from 39 s (18 atoms, 180 k-points, light settings) to 8.6 min (36 atoms, 144 k-points, light settings) on 16 vCPUs (Intel Xeon), summing to 16 min.", "r²SCAN relaxation, 5 runs (spin-polarised): from 37 s (18 atoms, 112 k-points, 5 steps) to 5.0 min (18 atoms, 336 k-points, 5 steps) on 16 vCPUs, summing to 8.8 min.", "r²SCAN single point with band energies (18 atoms, 336 k-points, bands at 128 k-points, spin-polarised): 2.8 min on 16 vCPUs (Intel Xeon).", "r²SCAN single point with density of states (18 atoms, 64 k-points, 512-point k-mesh for the density of states, spin-polarised): 2.0 min on 16 vCPUs (Intel Xeon).", "r²SCAN+SOC single point with density of states (18 atoms, 64 k-points, 512-point k-mesh for the density of states): 4.8 min on 16 vCPUs (Intel Xeon).", "Together these used 10 vCPU-hours."]}}